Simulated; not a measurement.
{"title": "As₄(g) → As₄*, on AlAs(001)-c(4×4)β", "sort": "adsorption of a growth species", "process": "epitaxy on AlAs from the vapour, or its doping, pretreatment or contamination", "equation": "As₄(g) → As₄*", "surface": "AlAs(001)-c(4×4)β: blocks of three As dimers on a whole layer of As. It is clean. In the equation, * marks a group on the surface.", "molecules": ["tetraarsenic"], "series": [{"series": "adsorption of a growth species, as the crystal changes (reaction: As₄(g) → As₄*; face: (001)-c(4×4)β; cover: none)", "what_changes": "the crystal", "here": "AlAs"}, {"series": "adsorption of a growth species, as the reaction changes (crystal: AlAs; face: (001)-c(4×4)β; cover: none)", "what_changes": "the reaction", "here": "As₄(g) → As₄*"}, {"series": "adsorption of a growth species, as the face changes (reaction: As₄(g) → As₄*; crystal: AlAs; cover: none)", "what_changes": "the face", "here": "(001)-c(4×4)β"}], "method": {"slab": "The slab has 8 atomic layers, and was built at the bulk's r²SCAN+rVV10 lattice constants. Its lowest two layers are held, as is the underside's ending of H on three dangling bonds in four. The top's reconstruction and cover were chosen, and weren't tested against others. For this record DFT relaxed all but the 28 held atoms of the slab's 74 (Al₂₄As₃₈H₁₂), in a periodic cell of 11.33 by 11.33 Å at 90° (1.28 nm²) that is 27.5 Å high. Any DFT that went into making the slab beforehand, as for its lattice constants, was done in our DFT code, another plane-wave PAW code.", "dft": "Plane-wave PAW DFT in VASP 6.6.1, with a cutoff of 500 eV, a 2×2 mesh of k-points shifted from Γ by 0.5 and 0.5 of a step, Gaussian smearing of 0.02 eV and a dipole correction. Each gas is one molecule in a box, at the same cutoff. The PAW datasets are VASP's Al, As_d and H_GW, whose projectors are applied in real space on slabs. Structures were converged on r²SCAN+rVV10's own forces, to 0.03 eV/Å unless a doubt says otherwise, by our optimiser, in which a learned potential only chooses the next point. Each energy is then a single point from a fresh start, with its total moment held at a whole number. Where a closed shell on a slab had orbitals that polarise easily, or a narrow gap, a start with opposed moments was tried too, and a triplet if that won, if the gap was narrow or, in r²SCAN+rVV10, if one atom had filled and empty levels close together. A molecule with a small gap was tried at other total moments. Other methods began from r²SCAN+rVV10's moments, and on a slab kept an open shell's total. The lowest state is given, and that search can miss a lower one. The values in HSE06-D3(BJ), rev-vdW-DF2 and RPBE are such single points on r²SCAN+rVV10's structures, and not those methods' own minima or saddles. RPBE has no dispersion term, so can put a state that dispersion binds, as it does a large adsorbed molecule, far too high. Short launches in RPBE start each run, seed its spins, and print the charges of r²SCAN+rVV10's orbitals, which they then hold still. Their energies and forces, of which VASP can warn, aren't used.", "search": "Where a state's sites or forms were searched, that was done with the potential PET-MAD (PET-MAD-S 1.6, learned from r²SCAN without spin), with D3(BJ) added. DFT relaxed the lowest few, and its lowest is given, passing over any that were seen to have split or swapped atoms. A lower form may exist."}, "known_errors": ["This sort of step hasn't been checked against measurements. Where 17 of our saddles' energies from the gas were set against experiments, mostly for small molecules on silicon and metals, r²SCAN+rVV10 was off by 0.38 eV on average (70% of their mean size), and too low in 16. On the same structures the error was 0.30 eV (55%) in rev-vdW-DF2, 0.28 eV (51%) in RPBE. These checks, and any counts of repeated searches, are from calculations in our DFT code, another code. On our DFT code's structures for 81 cases, VASP's barriers and energies differed from that code's by a mean 0.016 eV in r²SCAN+rVV10 (1.4% of their mean size), by 0.009 eV or less in HSE06-D3(BJ) and RPBE (under 1%), and by 0.031 eV in rev-vdW-DF2 (3%). In the 38 quickest of 64 cases that were repeated whole, r²SCAN+rVV10's values differed by a median 0.013 eV (1%). But three of those searches ended with another path or site, and had values up to fourfold, or 1.5 eV, apart.", "In our DFT code, a finer k-mesh moved barriers and reaction energies by under 0.01 eV on average (under 1%), and by 0.17 eV at most.", "Energies are electronic ones, extrapolated to no smearing, with no zero-point, thermal or entropy terms and no spin–orbit coupling. They hold for this slab and coverage, and the slab's size wasn't varied for this case."], "values": [{"quantity": "adsorption energy", "definition": "The energy with the molecule in the lowest place that was found, less that of the surface and the molecule apart, so it's negative where it binds. No path from the gas was calculated.", "eV": {"r²SCAN+rVV10": -0.58, "HSE06-D3(BJ)": -0.95, "rev-vdW-DF2": -0.53, "RPBE": 0.25}, "agreement": "The slab's 3 methods with dispersion agree on the sign, and span 0.42 eV, or 72% of r²SCAN+rVV10's value. RPBE, without dispersion, has the opposite sign to r²SCAN+rVV10."}], "notes": ["HSE06-D3(BJ)'s exact exchange is on VASP's coarser grid (PRECFOCK = Fast). "], "states": {"about": "All of these are r²SCAN+rVV10's, unless a key names another method. An atom's number is its place in the cell, and a bonded neighbour is any atom within about 1.3 times the sum of the covalent radii, which at a saddle can be a mere contact. A slab's gap and edges are those of the whole thin slab at its k-points, surface states and underside included, so they aren't the material's own. Those points omit Γ, so they can overstate even the slab's gap, and serve only to compare states. Where a molecule has no bound empty level, its LUMO is a state of its box. The dipole is the whole cell's, and is positive where its positive end is on top. Bader's charges are left out where their basins were doubtful, and on a slab with covalent bonds between like atoms, where their signs can mislead. Hirshfeld's are on another scale, and are usually several times smaller. ", "each": [{"state": "the surface", "formula": "Al₂₄As₃₈H₁₂", "forms_relaxed_by_dft": 1, "gap_eV": {"r²SCAN+rVV10": 1.17, "HSE06-D3(BJ)": 1.63}, "band_edges_from_the_vacuum_eV": {"r²SCAN+rVV10": {"highest_filled": -5.33, "lowest_empty": -4.16}, "HSE06-D3(BJ)": {"highest_filled": -5.55, "lowest_empty": -3.92}}, "dipole_e_Å": -0.37}, {"state": "As₄ in the gas", "formula": "As₄", "bonded_neighbours_Å": {"As1": "As3 2.42, As2 2.43, As4 2.43", "As2": "As4 2.42, As1 2.43, As3 2.43"}, "hirshfeld_charges_e": {"As1": 0.0, "As2": 0.0}, "homo_lumo_gap_eV": {"r²SCAN+rVV10": 4.6, "HSE06-D3(BJ)": 5.15}}, {"state": "As₄ on the surface", "formula": "Al₂₄As₄₂H₁₂", "forms_relaxed_by_dft": 2, "bonded_neighbours_Å": {"As75": "As76 2.42, As78 2.43, As77 2.43", "As76": "As77 2.42, As75 2.42, As78 2.45"}, "hirshfeld_charges_e": {"As75": -0.01, "As76": 0.02}, "gap_eV": {"r²SCAN+rVV10": 1.17, "HSE06-D3(BJ)": 1.63}, "band_edges_from_the_vacuum_eV": {"r²SCAN+rVV10": {"highest_filled": -5.31, "lowest_empty": -4.15}, "HSE06-D3(BJ)": {"highest_filled": -5.54, "lowest_empty": -3.91}}, "dipole_e_Å": -0.36, "positions_Å": "As75 8.90 11.14 18.52; As76 10.99 11.76 19.57; As77 10.77 9.58 18.55; As78 9.56 10.08 20.61"}]}, "run_times": ["relaxations with the learned potential PET-MAD and D3(BJ) (78 atoms): 283 s on 8 vCPUs (Intel Xeon).", "r²SCAN+rVV10 relaxation in VASP, with the learned potential PET-MAD choosing the steps, 3 runs (74 to 78 atoms): 1,605 to 2,790 s each on 32 vCPUs (AMD EPYC).", "r²SCAN+rVV10 single point in VASP, after a rough start in RPBE, 3 runs (74 to 78 atoms): 1,286 to 1,826 s each on 32 vCPUs (AMD EPYC, Intel Xeon).", "rev-vdW-DF2 single point in VASP, after a rough start in RPBE, 2 runs (74 to 78 atoms): 940 to 1,021 s each on 32 vCPUs (AMD EPYC).", "RPBE single point in VASP, after a rough start in RPBE, 2 runs (74 to 78 atoms): 607 to 687 s each on 32 vCPUs (AMD EPYC).", "HSE06-D3(BJ) single point in VASP, after a rough start in RPBE, 2 runs (74 to 78 atoms): 9,418 to 11,343 s each on 32 vCPUs (AMD EPYC, Intel Xeon).", "r²SCAN+rVV10 relaxation of a molecule in VASP, with the learned potential PET-MAD choosing the steps (4 atoms): 1,294 s on 8 vCPUs (Intel Xeon).", "r²SCAN+rVV10 single point of a molecule in VASP, after a rough start in RPBE (4 atoms): 124 s on 8 vCPUs (AMD EPYC).", "rev-vdW-DF2 single point of a molecule in VASP, after a rough start in RPBE (4 atoms): 41 s on 8 vCPUs (AMD EPYC).", "RPBE single point of a molecule in VASP, after a rough start in RPBE (4 atoms): 36 s on 8 vCPUs (Intel Xeon).", "HSE06-D3(BJ) single point of a molecule in VASP, after a rough start in RPBE (4 atoms): 40 s on 8 vCPUs (Intel Xeon)."]}